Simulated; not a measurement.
{"formula": "Sc2Ni2Zn3", "space_group": "C2/m", "property": "optical response and colour of a metal", "method": {"name": "r²SCAN", "program": "dft", "known_error": "In our tests on 21 metals, its reflectance near 633 nm missed the measured one by 4 percentage points in the median, but by 19 to 28 in copper, TiN and AuAl₂, and in an earlier test by 38 in VN."}, "notes": ["The spectrum is that of independent particles, without local fields or spin–orbit coupling. The free electrons' damping isn't calculated, but taken as 0.1 eV. The transitions between bands are smeared by 0.1 eV, and their lifetimes, which would smooth peaks and dips, are left out.", "A reflectance is a flat surface's at normal incidence, and the colour is that of its mirror reflection in daylight. They and ε are means over polarisations. The film is free-standing and has that mean ε, and the sunlight is AM1.5G. The sphere is far smaller than the wavelength, and a value for a range is a mean over photon energy.", "The lowest plasmon is taken as the first energy at which ε₁ rises through zero with an ε₂ under 2, or under 5 if that zero is sharp. The strongest peak of energy loss can lie far higher. Over 8 eV ε₁ often grazes zero, so the plasmon can be many eV wide, and another zero could have counted. Its energy hasn't been tested against measurement."], "caution": "The crystal's structure or ground state is in some doubt; see the notes after the results.", "structure": {"cell": {"a": 9.09, "b": 4.027, "c": 6.027, "beta": 103.29}, "sites": [["Sc", "4i", 0.3799, 0, 0.6436], ["Ni", "4i", 0.0965, 0, 0.6654], ["Zn", "2a", 0, 0, 0], ["Zn", "4i", 0.2942, 0, 0.1236]], "relaxed_in": "r²SCAN", "starting_structure": "a calculated one from the Alexandria database"}, "values": {"unscreened_plasma_energy_of_free_electrons_eV": 4.42, "least_unscreened_plasma_energy_over_polarisations_eV": 2.94, "polarisation_of_plasmon_and_onset": "in the direction in which the crystal conducts best", "lowest_plasmon_eV": 12.92, "interband_onset_eV": null, "reflectance_percent": {"450 nm": 51, "550 nm": 55, "633 nm": 61, "650 nm": 62}, "permittivity_at_633_nm": {"ε1": -7.0, "ε2": 18}, "interband_ε2": {"0.5 eV": 70, "0.75 eV": 61, "1 eV": 39, "1.25 eV": 28, "1.5 eV": 26, "2 eV": 17, "3 eV": 12, "5 eV": 7.3}, "plasmonic_quality_−ε1/ε2_at_633_nm": 0.4, "colour_CIELAB": {"L*": 80, "a*": 2, "b*": 5, "C*": 5}, "sunlight_absorbed_by_an_opaque_piece_percent": 36, "daylight_through_a_10_nm_film_percent": 27, "width_of_hyperbolic_range_eV": 0.0, "absorption_of_a_small_sphere_in_water_um2_per_um3": {"400 to 700 nm": 18, "700 to 1350 nm": 4.7}, "mean_interband_ε2_from_800_to_2500_nm": 43}, "ground_state": {"method": "r²SCAN", "program": "dft", "energy_above_hull_meV_per_atom": 60, "magnetic_order": "none"}, "notes_on_the_results": {"notes": ["The free electrons' plasma energy is 4.42 eV (5.4 along b, 4.6 at 22° from c and 2.9 at 36° from a). The plasmon is given for light polarised in the direction in which the crystal conducts best. That polarisation's ε₁ first rises through zero at 2.71 eV, but with an ε₂ of 11 that is too damped to count as a plasmon. The lowest zero that is sharp, or has little loss, is the plasmon at 12.92 eV.", "For light polarised in the direction in which the crystal conducts best, the ε₂ of the transitions between bands is already over 1 at 0.3 eV, the lowest energy that is looked at, so no onset is given. A clear window, in which it stays under 1 just above the plasmon, is looked for only where the plasmon lies under 5 eV.", "At 633 nm, depending on the polarisation, the reflectance runs from 56 to 63%, a contrast of 7 points.", "The absorption of a small sphere of it in water has no strong, clear peak between 0.5 and 5 eV, but rises to 71 μm² per μm³ by 5 eV. The sphere's plasmon needs ε₁ near −3.5 and a small ε₂.", "From 0.47 eV to 1.13 eV, ε₁ is negative for one polarisation and positive for another, and that is the widest of several such stretches. But to count as hyperbolic it has to be larger in size than ε₂ in both, and no such range is 0.05 eV wide. Within that stretch it comes nearest at 0.63 eV, where ε is −62 + 56i along b and 13 + 63i at 46° from a.", "The remaining notes are on the crystal's structure and ground state.", "The crystal lies 60 meV per atom above another structure of this formula, one built by analogy with a form of Ca₂Ni₂Zn₃, in space group C2/m too but with its atoms arranged differently."]}, "run_times": {"this_property": ["r²SCAN single point with independent-particle optics (7 atoms, 576 k-points, 102 bands, k·p interpolation between the k-points): 2.9 min on 4 vCPUs (Intel Xeon)."]}}